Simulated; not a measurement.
{"formula": "Mn(AsF6)2", "space_group": "I-42d", "property": "altermagnetism and spin splitting", "method": {"name": "r²SCAN+U (U = 1.7 eV on Mn)", "program": "dft", "known_error": "Its classing of a given order agreed with a second analysis for all 137 antiferromagnets in our tests, and r²SCAN overstated the largest splitting by 40% in the one metal that we set against photoemission (Yang et al., arXiv:2405.12575)."}, "notes": ["These values belong to the calculated collinear order, which may well not be the real one, and another order would have others.", "In the calculated order, spins are opposed in all of the Mn–Mn pairs at 5.36 Å and in none at 7.50 Å. The real crystal's pattern can be another.", "The splittings leave out spin–orbit coupling, and are between each band and the same band of the other spin at its k-point. Bands are paired in order of energy, which understates a splitting where they cross.", "A mean splitting is over a k-mesh with points where symmetry allows no splitting, which in our tests made it typically 5% too low, and can hide most of a small one.", "The remaining notes are on the crystal's structure and ground state.", "In our tests on five chlorides and bromides, the gap in r²SCAN with a U was up to 1.5 eV too narrow. We have tested no fluoride, whose gap may be several eV too narrow.", "r²SCAN+U can choose the wrong magnetic order, or give one to a crystal that really has none."], "caution": "Some of these results are doubtful; see the notes after them.", "values": {"is_altermagnet": true, "largest_spin_moment_within_a_sphere_μB": 4.34, "wave_type": "g", "mean_splitting_in_the_top_1_eV_of_filled_states_eV": 0.0, "mean_splitting_in_the_bottom_1_eV_of_empty_states_eV": 0.0, "largest_splitting_in_those_filled_states_eV": 0.002, "is_clearly_below_other_sorts_of_order": false, "best_other_order_less_best_altermagnet_meV_per_magnetic_atom": 0.0}, "structure": {"cell": {"a": 7.496, "c": 15.316}, "sites": [["Mn", "4a", 0, 0, 0], ["As", "8c", 0, 0, 0.2185], ["F", "16e", 0.0405, 0.1514, 0.8672], ["F", "16e", 0.0445, 0.1605, 0.7068], ["F", "16e", 0.0634, 0.2287, 0.2158]], "relaxed_in": "r²SCAN+U (U = 1.7 eV on Mn)", "starting_structure": "a measured one from the Crystallography Open Database"}, "ground_state": {"method": "r²SCAN+U", "program": "dft", "energy_above_hull_meV_per_atom": 0, "magnetic_order": "antiferromagnetic", "kind_of_order_is_decided_in_this_method": false}, "notes_on_the_results": {"notes": ["It is an altermagnet, of g-wave type. No translation or inversion takes one spin's atoms to the other's, but a twofold rotation does. So the two spins' bands are split, with a sign that changes across four surfaces through Γ. Of the orders that were searched, the best that isn't an altermagnet lies within 0.5 meV per Mn of it, which is too close to rank. That compares the best order of each sort on the structure and k-points of the search's rougher runs, and so leaves out what each gains by relaxing. An order that alternates from cell to cell is no altermagnet. For each of the 3 distinct ways to double the cell, the one that is most like this order was also run, with no atom moved from this order's own relaxed structure. The lowest of those, which alternates across the (101) planes, lies within 0.5 meV per Mn of it, which is too close to rank. The energy that is given for the best other order counts the lowest of the doubled cells too.", "The remaining notes are on the crystal's structure and ground state.", "The magnetic order is undecided, since the lowest states are too close to rank with confidence.", "The gap depends on the order: in r²SCAN+U and on the same k-points, another state, with a net moment of 5.0 μB per formula unit, has a gap that is 0.16 eV narrower."]}, "run_times": {"this_property": ["r²SCAN+U single point, 4 runs (spin-polarised): from 18 s (30 atoms, 4×4×4 k-mesh) to 44 s (60 atoms, 32 k-points) on 16 vCPUs (AMD EPYC), summing to 2.3 min."]}}